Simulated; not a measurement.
{"fragment": "RuF4", "formula": "RuF4", "covered_by": "Al*, 10 in the cell, or 9.3 a nm²", "face": "RuAl(100)", "about": "Part of a network of reactions for the thermal atomic layer deposition of RuAl on itself. The slab was cut from the crystal at rev-vdW-DF2's lattice (a = 2.993 Å), and is 8.8 Å thick, with its lowest 57% of atoms held and Al outermost. In rev-vdW-DF2 it had the lowest surface energy of 8 endings of 5 low-index faces that aren't polar, each in its smallest cell, at chemical potentials midway between those of the film's equilibria with its two neighbouring solids. In rev-vdW-DF2's tests of this slab with Cl, CO and an adatom, a finer k-mesh than the energies' moved an energy of adsorption by up to 0.02 eV (0.9%), a wider cell (where the site was the same) by 0.02 eV (0.9%), and more held layers by 0.02 eV (1.2%), where the percentages are of those energies' mean size.", "method": "Plane-wave PAW DFT in our DFT code. rev-vdW-DF2 made the structures and vibrations, from starts that learned potentials proposed, and r²SCAN+rVV10, optB88-vdW and RPBE are single points on those structures. optB88-vdW is close kin to rev-vdW-DF2, so their agreement shows little. RPBE has no dispersion, so it binds large fragments too weakly, to the slab and to each other. A star marks what is adsorbed. Energies are electronic, with no zero-point energy unless they say so. PET-MAD ran with D3 dispersion. The slab is Al48Ru36, with its lowest 48 atoms held, in a cell of 1.07 nm² by 25 Å, with a dipole correction. Its k-mesh is 2×2 shifted for structures and 3×3 for energies, which are extrapolated from a Gaussian smearing of 0.2 eV. Each energy had a search for lower electronic states. rev-vdW-DF2's also tested for a magnet, and the other methods have spin only where it found one. In a bond or a structure the slab's atoms are marked (s) and the layer's (l), and z is from the slab's highest atom under the layer alone. Atoms count as bonded within 1.22 times the sum of their covalent radii plus 0.1 Å, and hollows of different stacking aren't told apart. Wavenumbers are with the slab held still, so by the reduced mass the stretch of a bond to one of its atoms is too low, by up to about half where that atom is much the lighter. The layer is held still too, so the stretch of a heavy atom's bond to one of its light atoms can be several times too low. The layer serves as the surface. Its atoms stay near their places in the lowest arrangement found in which all touch the slab, and none of the slab's moves by over about 1.8 Å. Each energy is taken against that layer alone. Whatever the equation names is added to the whole layer. Whether such a layer would form, or last at a process's temperature, isn't tested here.", "the_layer_alone_in_rev-vdW-DF2": {"copies_by_their_bonds": {"Al to 4 Al": 10}, "contacts_of_bonding_length_between_copies": {"Al–Al": 17}}, "known_errors": ["Against 9 binding energies of H, O and small molecules on Ru, Rh and Ir, derived from measurements, the mean absolute error was 0.33 eV (29% of the mean size) in rev-vdW-DF2, 0.49 (43%) in r²SCAN+rVV10, 0.33 (29%) in optB88-vdW and 0.29 (25%) in RPBE. In rev-vdW-DF2, all of them were too strong. RPBE's error is mostly that of NH₃ and two alkanes, which it binds too weakly or not at all. In rev-vdW-DF2, 7 differences between them of over 0.2 eV (0.61 on average) were 25% off, and 100% had the right sign. So rev-vdW-DF2 missed our pass mark (0.2 eV and 25%, with differences under 50% off and 85% right in sign). Trends between faces are barely tested. No measured case had a halogen, a precursor or a large ligand, or was on Mo or a compound.", "In all 26 whole reactions that were checked against tabulated enthalpies (of metal halides, carbonyls and RuO₄), all four methods put the way from the gaseous precursor to the film too far uphill, by a mean 1.6 to 1.9 eV a molecule (47% to 57% of the mean size). Their spread doesn't show this error, and how it's shared among the steps is unknown.", "That check is of clean faces. Among spectators only two values were checked, water's binding among O on Ru and CO's barrier to burning among O on Rh (with 0.44 of a layer, against the measured 0.5), and the mean absolute error was 0.18 eV (20% of the mean size) in rev-vdW-DF2, 0.33 (37%) in r²SCAN+rVV10, 0.18 (21%) in optB88-vdW and 0.27 (30%) in RPBE. These are too few for a pass.", "A lower arrangement may exist. A fragment that is no step's reactant has seldom had such a start.", "Of 161 random states and tops on covered faces, a search twice as long from another seed found one lower by over 0.1 eV for 29 (18%), by 1.12 eV at most, and only a higher one for 25. It found one for 1 of the 2 that had none.", "In 14 random cases with no spin in the narrower cells, VASP's r²SCAN+rVV10 gave the saddles' heights over their two ends within 0.008 eV of this program's on average (1.0% of their mean size), and 0.04 eV at worst."], "search": "The learned potential PET-MAD relaxed 112 starts, and then 96 changes to the lowest. Another learned potential relaxed the lowest again, with more starts. DFT relaxed 3 of the proposed structures.", "reaction": "RuF4(g) → RuF4*", "its_energy_eV": {"covered": {"rev-vdW-DF2": -6.78, "r²SCAN+rVV10": -7.03, "optB88-vdW": -7.03, "RPBE": -5.34, "range": "1.69 eV, 26% of their mean size (0.25 eV without RPBE)", "signs": "agree"}, "clean": {"rev-vdW-DF2": -8.38, "r²SCAN+rVV10": -8.49, "optB88-vdW": -8.62, "RPBE": -7.14}}, "rise_from_the_clean_face_eV": {"rev-vdW-DF2": 1.6, "r²SCAN+rVV10": 1.46, "optB88-vdW": 1.59, "RPBE": 1.8, "range": "0.34 eV, 21% of their mean size (0.14 eV without RPBE)", "signs": "agree"}, "in_rev-vdW-DF2": {"bonded": "Ru to 4 Al; F to 1 Al (×4)", "bonded_on_the_clean_face": "Ru to 4 Al and 1 Ru; F to 1 Al (×4)", "bonds_to_the_slab_Å": {"Ru1–Al(l)": [2.47, 2.65, 2.73], "Ru1–Al(s)": [2.78], "F2–Al(l)": [1.8], "F3–Al(l)": [1.77], "F4–Al(l)": [1.85], "F5–Al(l)": [1.78]}, "own_bonds_Å": {"Ru1–F2": 2.1, "Ru1–F3": 2.11, "Ru1–F4": 2.09, "Ru1–F5": 2.12}, "bader_charge_e": -3.33, "bader_charges_e": {"Ru1": -0.06, "F2": -0.8, "F3": -0.82, "F4": -0.81, "F5": -0.84}, "work_function_eV": {"the_layer_alone": 4.19, "with_it": 4.5}, "structure_Å": "Ru1 0.00 0.00 3.01; F2 0.10 1.96 3.77; F3 2.01 -0.15 3.62; F4 -0.56 -1.96 2.59; F5 -2.11 -0.04 3.02; Al(s) 0.17 -0.23 0.25; Al(l) -0.24 2.25 2.02; Al(l) 2.40 0.15 1.92; Al(l) -2.05 -1.26 1.74"}, "doubts": ["Some of these results are doubtful; see the notes after them."], "notes_on_the_results": {"doubts": ["In rev-vdW-DF2 2 of 3 starts of RuF4* didn't stay as they were. The lowest of those became RuF2* + 2 F*, 2.97 eV below the given state, which may be short-lived."]}, "run_times": ["a search for a fragment's layers with the learned potential PET-MAD (108 atoms): 731 s on 16 vCPUs (AMD EPYC).", "anneals by molecular dynamics, and relaxations with a learned potential, and not DFT (94 atoms): 96 s on one shared H100.", "relaxations with a learned potential, and not DFT, 2 runs (94 to 99 atoms): 1 to 39 s each on one shared H100.", "rev-vdW-DF2 relaxation of a slab in our DFT code, 8 runs (94 to 99 atoms): 45 to 751 s each on 16 vCPUs (AMD EPYC, Intel Xeon).", "rev-vdW-DF2 single point on a slab in our DFT code, with a search for lower electronic states, 3 runs (94 to 99 atoms): 20 to 319 s each on 16 vCPUs (AMD EPYC).", "a search for a fragment's poses with the learned potential PET-MAD (99 atoms): 774 s on 16 vCPUs (AMD EPYC).", "r²SCAN+rVV10 single point on a slab in our DFT code, with a search for lower electronic states, 2 runs (94 to 99 atoms): 155 to 289 s each on 16 vCPUs (AMD EPYC, Intel Xeon).", "optB88-vdW single point on a slab in our DFT code, with a search for lower electronic states, 2 runs (94 to 99 atoms): 47 to 102 s each on 16 vCPUs (AMD EPYC, Intel Xeon).", "RPBE single point on a slab in our DFT code, with a search for lower electronic states, 2 runs (94 to 99 atoms): 28 to 47 s each on 16 vCPUs (AMD EPYC, Intel Xeon).", "rev-vdW-DF2 force constants of an adsorbate by finite differences in our DFT code (99 atoms): 255 s on 16 vCPUs (AMD EPYC)."]}